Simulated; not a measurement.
{"formula": "GaAs", "crystal": "GaAs", "space_group": "F-43m", "property": "how much a point defect lowers the lattice thermal conductivity", "of": {"defect": "Zn between the atoms", "charge": 1, "unpaired_electrons": 1, "masses_amu": {"Zn": 65.4}, "1e20_per_cm3_as_percent_of_the_atoms": 0.23}, "series": ["Defects between the atoms in GaAs, at a charge of +1, as scatterers of heat", "Zn between the atoms in GaAs, at each charge, as a scatterer of heat", "Zn between the atoms in different crystals, at a charge of +1, as a scatterer of heat"], "method": {"programs": "VASP 6.6.1 for the forces, phono3py 4.13 for three-phonon scattering and the Boltzmann equation, FourPhonon 1.3 for four-phonon scattering, and our own scripts for the sum over the three lowest branches, isotope scattering (by Tamura's formula), relaxations, force constants and T-matrix", "steps": ["The defect's spin and starting structure were taken from a separate search of ours in VASP, among several structures. By that search's energies in r²SCAN, set against HSE06's band edges, this isn't its stable charge at any Fermi level.", "It was relaxed in r²SCAN in supercells of 64 and 216 sites, and from r²SCAN's structure in HSE06 and in PBEsol in 64, each at that method's own lattice constants, in a uniform background charge, with its spin held. Since one k-point can distort a defect in the small supercell, r²SCAN relaxed it there with 4 symmetric ones, and the force that one alone then leaves was taken out of the other two methods' relaxations. Its distances and stretching constants are given for the large supercell in r²SCAN, and for the small one in the other two. ", "In each of those, force constants were calculated for the guest and its first neighbours, and for any far-moved or spin-bearing atoms and their neighbours, by moves of ±0.02 Å, with symmetry used for equivalent atoms. HSE06 and PBEsol take the change from the small supercell to the large one from r²SCAN. Further out, to about 11 Å, the change in the force constants comes from the defect's strain and the pure crystal's third-order constants.", "Each phonon's rate of scattering is the T-matrix's, which holds to all orders for one defect in an endless crystal (after Mingo and others, 2010). It's averaged over the defect's orientations, multiplied by the concentration, and added to the phonon's other rates. A rate that is given for a frequency is a weighted mean over the phonons within about 12% of it, each scaled to it as the fourth power (or within about 20% and as the square, for the pure crystal's). So near a sharp resonance it can be far from the rate at that very frequency. Mass and bonds interfere, so their separate parts don't add up to the whole. A resonance here is a frequency at which one scattering channel's phase shift rises through an odd multiple of π/2, where that channel scatters as strongly as it can. It may be sharp or very broad, and is counted only if the shift goes on by at least 0.1π before it falls back. The shifts are found with the crystal's spectrum smoothed over about 0.2% of its highest frequency, so a resonance that needs a sharper feature of that spectrum, such as a flat band's edge, isn't counted. In 200 tests on coarser grids of frequencies and wavevectors, 96% gave the same result within 3%. In the others the lowest resonance moved by up to 60%, or was found on only one grid.", "The pure crystal was relaxed in each method, at 0 K and with no thermal expansion. HSE06's was relaxed in r²SCAN with the hybrid's change in the forces and stress added, as found in a supercell of 64 atoms.", "Its harmonic force constants come from moving each atom by ±0.02 Å, in r²SCAN in a supercell of 216 atoms. HSE06's and PBEsol's are those, plus the method's own difference from r²SCAN in 64 atoms. Each supercell has one k-point, away from Γ, and a cutoff of 420 eV. The host's Ga has its d shell in the PAW core. The dipoles' long-range part has VASP's Born charges in PBEsol, and the electronic permittivity in r²SCAN from our DFT code. It's multiplied by 1.01 in HSE06 and 0.88 in PBEsol, as fitted to their distant force constants.", "Its third- and fourth-order constants were fitted to the forces in small, randomly shaken supercells, in r²SCAN and in PBEsol. HSE06 has no fit of its own. It takes r²SCAN's, with the third order multiplied by 1.03, the ratio of the two methods' cubic forces in one shaken supercell.", "The conductivity is the lattice's alone, with three-phonon, four-phonon and natural isotope scattering, and is a mean over directions unless one is named. Relaxation times were summed over a mesh of 29,791 wavevectors, except in the three lowest branches, which our own script summed over 6,000 distinct ones that crowd towards Γ. There the three- and four-phonon rates are interpolated, with the three-phonon ones near Γ calculated on meshes two and four times as fine. For longer waves than were calculated, both are taken to fall as the square of the frequency. What the full solution of the Boltzmann equation adds to the relaxation times' result was taken from a mesh of 9,261 wavevectors, and the tunnelling between branches was added."], "known_error": "This method missed our pass mark against measurements at 300 K. For 11 impurities that give few free carriers, r²SCAN's added thermal resistivity is typically off by a factor of 1.6, either way, where the mark was 1.5. The worst three are off by 2.5 to 3, and the conductivity itself typically by 22%. Of 21 pairs of their samples that differ clearly, 15 are in the right order. A twelfth impurity gave no result. No interstitial is in that check. It's much worse for dopants that give free carriers. For five in Si, 3C-SiC and GaN, the measured added resistivity is typically four times r²SCAN's, and can be far more, probably because the carriers' own scattering is left out. So these values aren't those of a crystal with that many free carriers. The change in the force constants is cut off beyond the nearest atoms, in every method alike. Against r²SCAN's own forces for a frozen sound wave, on ten dopants, that put the bonds' part of the scattering off by about 10% in the middle of the acoustic band, and by a typical factor of 1.5 (2.7 at worst) at the lowest frequencies tested, either way. Against published calculations of 12 defects, r²SCAN's added resistivity is within 40% for nine. For three shallow dopants it's about two to four times smaller than theirs, which we haven't explained."}, "results": {"r²SCAN": {"mean_conductivity_at_300_K_without_free_carriers_W_per_m_K": {"pure": 43.2, "1e17 per cm³": 43.1, "1e18 per cm³": 42.6, "1e19 per cm³": 39.0, "1e20 per cm³": 25.9, "1e21 per cm³": 11.5}, "defects_per_cm3_that_lower_it_by": {"a tenth": 1.1e+19, "half": 1.8e+20}, "with_1e20_defects_per_cm3": {"fall_at_300_K_percent": 40, "added_thermal_resistivity_at_300_K_m_K_per_kW": 15, "conductivity_at_300_K_with_part_of_the_scattering_W_per_m_K": {"the change of the bonds alone, as if the guest had no mass": 31.0}, "other_conductivities_W_per_m_K": {"at 200 K": {"pure": 70.5, "with_defects": 36.2}, "at 400 K": {"pure": 30.7, "with_defects": 20.3}, "at 600 K": {"pure": 19.0, "with_defects": 14.2}, "with boundaries that limit free paths to 20 nm, at 300 K": {"pure": 7.19, "with_defects": 5.56}, "with boundaries that limit free paths to 100 nm, at 300 K": {"pure": 16.6, "with_defects": 10.6}, "with boundaries that limit free paths to 1000 nm, at 300 K": {"pure": 31.2, "with_defects": 17.5}}, "below_which_half_of_the_heat_is_carried_by_relaxation_times_at_300_K": {"frequency_THz": {"pure": 1.8}, "free_path_nm": {"pure": 190}}, "mean_scattering_rates_of_phonons_at_300_K_per_ns": {"0.5 THz": {"by_the_defects": 0.031, "by_their_bonds_alone": 0.018, "in_the_pure_crystal": 2.2}, "1 THz": {"by_the_defects": 0.83, "by_their_bonds_alone": 0.31, "in_the_pure_crystal": 4.8}, "1.5 THz": {"by_the_defects": 19, "by_their_bonds_alone": 3.3, "in_the_pure_crystal": 9.0}, "2 THz": {"by_the_defects": 71, "by_their_bonds_alone": 34, "in_the_pure_crystal": 30}, "3 THz": {"by_the_defects": 34, "by_their_bonds_alone": 26, "in_the_pure_crystal": 49}, "4 THz": {"by_the_defects": 48, "by_their_bonds_alone": 61, "in_the_pure_crystal": 85}}}, "lowest_resonance": {"frequency_THz": 3.7}, "the_guest's_neighbours": [{"to": "4 As", "distance_Å": 2.53, "stretching_constant_eV_per_Å2": 3.1}, {"to": "6 Ga", "distance_Å": 2.92, "stretching_constant_eV_per_Å2": 1.4}], "principal_stiffnesses_against_moving_that_atom_alone_eV_per_Å2": {"Zn": [4.8, 4.8, 4.8]}}, "HSE06": {"mean_conductivity_at_300_K_without_free_carriers_W_per_m_K": {"pure": 46.9, "1e17 per cm³": 46.9, "1e18 per cm³": 46.4, "1e19 per cm³": 42.6, "1e20 per cm³": 28.3, "1e21 per cm³": 12.7}, "defects_per_cm3_that_lower_it_by": {"a tenth": 1.1e+19, "half": 1.8e+20}, "with_1e20_defects_per_cm3": {"fall_at_300_K_percent": 40, "added_thermal_resistivity_at_300_K_m_K_per_kW": 14, "conductivity_at_300_K_with_part_of_the_scattering_W_per_m_K": {"the change of the bonds alone, as if the guest had no mass": 33.9}, "other_conductivities_W_per_m_K": {"at 200 K": {"pure": 76.5, "with_defects": 39.6}, "at 400 K": {"pure": 33.4, "with_defects": 22.2}, "at 600 K": {"pure": 20.8, "with_defects": 15.5}, "with boundaries that limit free paths to 20 nm, at 300 K": {"pure": 7.42, "with_defects": 5.72}, "with boundaries that limit free paths to 100 nm, at 300 K": {"pure": 17.3, "with_defects": 11.0}, "with boundaries that limit free paths to 1000 nm, at 300 K": {"pure": 33.3, "with_defects": 18.8}}, "below_which_half_of_the_heat_is_carried_by_relaxation_times_at_300_K": {"frequency_THz": {"pure": 1.8}, "free_path_nm": {"pure": 220}}, "mean_scattering_rates_of_phonons_at_300_K_per_ns": {"0.5 THz": {"by_the_defects": 0.026, "by_their_bonds_alone": 0.014, "in_the_pure_crystal": 1.9}, "1 THz": {"by_the_defects": 0.66, "by_their_bonds_alone": 0.24, "in_the_pure_crystal": 4.4}, "1.5 THz": {"by_the_defects": 12, "by_their_bonds_alone": 2.3, "in_the_pure_crystal": 7.9}, "2 THz": {"by_the_defects": 71, "by_their_bonds_alone": 29, "in_the_pure_crystal": 27}, "3 THz": {"by_the_defects": 37, "by_their_bonds_alone": 30, "in_the_pure_crystal": 50}, "4 THz": {"by_the_defects": 61, "by_their_bonds_alone": 54, "in_the_pure_crystal": 70}}}, "lowest_resonance": {"frequency_THz": 3.7}, "the_guest's_neighbours": [{"to": "4 As", "distance_Å": 2.53, "stretching_constant_eV_per_Å2": 3.3}, {"to": "6 Ga", "distance_Å": 2.91, "stretching_constant_eV_per_Å2": 1.6}], "principal_stiffnesses_against_moving_that_atom_alone_eV_per_Å2": {"Zn": [5.1, 5.1, 5.1]}}, "PBEsol": {"mean_conductivity_at_300_K_without_free_carriers_W_per_m_K": {"pure": 36.9, "1e17 per cm³": 36.9, "1e18 per cm³": 36.5, "1e19 per cm³": 33.5, "1e20 per cm³": 22.9, "1e21 per cm³": 10.8}, "defects_per_cm3_that_lower_it_by": {"a tenth": 1.1e+19, "half": 2.1e+20}, "with_1e20_defects_per_cm3": {"fall_at_300_K_percent": 38, "added_thermal_resistivity_at_300_K_m_K_per_kW": 17, "conductivity_at_300_K_with_part_of_the_scattering_W_per_m_K": {"the change of the bonds alone, as if the guest had no mass": 27.0}, "other_conductivities_W_per_m_K": {"at 200 K": {"pure": 61.0, "with_defects": 32.6}, "at 400 K": {"pure": 26.2, "with_defects": 17.8}, "at 600 K": {"pure": 16.1, "with_defects": 12.2}, "with boundaries that limit free paths to 20 nm, at 300 K": {"pure": 6.14, "with_defects": 4.82}, "with boundaries that limit free paths to 100 nm, at 300 K": {"pure": 13.6, "with_defects": 8.93}, "with boundaries that limit free paths to 1000 nm, at 300 K": {"pure": 25.8, "with_defects": 14.9}}, "below_which_half_of_the_heat_is_carried_by_relaxation_times_at_300_K": {"frequency_THz": {"pure": 1.6}, "free_path_nm": {"pure": 250}}, "mean_scattering_rates_of_phonons_at_300_K_per_ns": {"0.5 THz": {"by_the_defects": 0.039, "by_their_bonds_alone": 0.022, "in_the_pure_crystal": 1.9}, "1 THz": {"by_the_defects": 1.3, "by_their_bonds_alone": 0.44, "in_the_pure_crystal": 5.0}, "1.5 THz": {"by_the_defects": 46, "by_their_bonds_alone": 9.0, "in_the_pure_crystal": 11}, "2 THz": {"by_the_defects": 52, "by_their_bonds_alone": 33, "in_the_pure_crystal": 44}, "3 THz": {"by_the_defects": 40, "by_their_bonds_alone": 36, "in_the_pure_crystal": 70}, "4 THz": {"by_the_defects": 31, "by_their_bonds_alone": 88, "in_the_pure_crystal": 130}}}, "lowest_resonance": {"frequency_THz": 3.6}, "the_guest's_neighbours": [{"to": "4 As", "distance_Å": 2.53, "stretching_constant_eV_per_Å2": 3.0}, {"to": "6 Ga", "distance_Å": 2.91, "stretching_constant_eV_per_Å2": 1.4}], "principal_stiffnesses_against_moving_that_atom_alone_eV_per_Å2": {"Zn": [4.6, 4.6, 4.6]}}}, "agreement": "At 300 K, 1e20 of these defects per cm³ lower the mean conductivity by 40% in r²SCAN, 40% in HSE06 and 38% in PBEsol. So the methods agree closely on the added resistivity, whose largest value is 1.18 times the smallest. The lowest resonance is at 3.7 THz in r²SCAN, 3.7 THz in HSE06 and 3.6 THz in PBEsol.", "structure": {"host": {"cell_in_Å": {"r²SCAN": {"a": 5.672}, "HSE06": {"a": 5.667}, "PBEsol": {"a": 5.683}}, "sites_in_r²SCAN": [["Ga", "4a", 0.0, 0.0, 0.0], ["As", "4c", 0.25, 0.25, 0.25]], "starting_structure": "a measured one from the Crystallography Open Database"}, "the_guest's_place_in_r²SCAN_as_fractions_of_the_cell": [0.999, 0.0, 0.501], "nearby_atoms_in_r²SCAN_in_Å_from_the_guest_with_x_along_a_and_y_in_the_plane_of_a_and_b": [["Zn", 0.0, 0.0, 0.0], ["As", -1.46, 1.46, 1.46], ["As", 1.47, -1.46, 1.46], ["As", -1.45, -1.46, -1.46], ["As", 1.46, 1.46, -1.46], ["Ga", 0.0, 0.0, 2.91], ["Ga", -2.91, 0.0, 0.0], ["Ga", 0.0, -2.91, 0.0], ["Ga", 0.0, 2.92, 0.0], ["Ga", 2.92, 0.0, 0.0], ["Ga", 0.0, 0.0, -2.92]]}, "notes": {"on all the methods": ["These values are for this defect alone, spread at random, with no clusters or precipitates. The higher concentrations may be far more than the crystal can dissolve.", "A charged defect comes with free carriers or with other defects that balance its charge, and their own scattering is left out, as is any heat that carriers conduct. For a shallow dopant, the free carriers can scatter more than the dopant does.", "The charge's pull on the ions is included only within the supercell. In 16 tests in r²SCAN, carrying it on to 11 Å by Coulomb's law typically raised the added resistivity by about 10% (from −4 to +21%), so it's probably a little low here, unless other charges screen that pull. The rates at the lowest frequencies typically rose by half, and at most nearly threefold, while some others fell. In 56 more tests it moved the lowest resonance by over 10% in about a tenth, and at most by a factor of two.", "Scattering by the defect's spin, or by its hopping between equivalent distortions, is left out.", "Spin–orbit coupling is left out.", "In r²SCAN, the added resistivity at 1e20 per cm³ changes by 1% without the finest mesh of wavevectors, by relaxation times.", "In the small supercell, one k-point leaves a force of up to 0.11 eV/Å in r²SCAN on the structure that was relaxed with several. So the defect feels its periodic images strongly there, and the other methods' differences from r²SCAN are less sure.", "The pure crystal's own force constants and scattering rates were calculated once beforehand, in 113 core-hours, which the runs below leave out.", "VASP prints its BRMIX warning once in a charged cell's first, rough run, since that starts from neutral atoms' density. That one is harmless."]}, "run_times": ["r²SCAN relaxation in VASP, 3 runs (65 to 217 atoms): 765 to 3,106 s each on 32 vCPUs (AMD EPYC, Intel Xeon).", "r²SCAN relaxation in VASP (65 atoms): 371 s on 16 vCPUs (Intel Xeon).", "r²SCAN force constants in VASP (65 atoms): 1,733 s on 16 vCPUs (AMD EPYC).", "the change in the force constants, and the supercell's stability, 4 runs: 2 s each on 4 vCPUs (AMD EPYC, Intel Xeon).", "r²SCAN force constants in VASP, 3 runs (217 atoms): 3,807 to 6,965 s each on 32 vCPUs (AMD EPYC, Intel Xeon).", "the T-matrix, and the Boltzmann equation in phono3py, 3 runs: 282 to 396 s each on 16 vCPUs (AMD EPYC, Intel Xeon).", "the scattering's phase shifts, for any resonances, 3 runs: 72 to 87 s each on 16 vCPUs (Intel Xeon).", "HSE06 relaxation in VASP (65 atoms): 816 s on 16 vCPUs (AMD EPYC).", "HSE06 single point, with the orbitals' phases, in VASP (65 atoms): 565 s on 16 vCPUs (Intel Xeon).", "HSE06 force constants in VASP, 3 runs (65 atoms): 1,360 to 1,703 s each on 16 vCPUs (AMD EPYC, Intel Xeon).", "PBEsol relaxation in VASP (65 atoms): 138 s on 16 vCPUs (AMD EPYC).", "PBEsol force constants in VASP (65 atoms): 629 s on 16 vCPUs (Intel Xeon)."]}